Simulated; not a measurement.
{"formula": "Rh3Zn2", "space_group": "P4/mmm", "property": "Bader charges", "method": {"name": "r²SCAN, with Bader's analysis of the density", "program": "our DFT code", "known_error": "In our tests on over 100 crystals, our DFT code's and VASP's mean charges of an element differed by 0.01 e in the median, and by about 0.3 e at most, in perchlorates, where our DFT code's match a calculation with all the electrons."}, "notes": ["Sites are numbered by element in the order of the structure's list, and are given only where an element's atoms differ by 0.05 e or more.", "A Bader charge is not an oxidation state: in a salt it's usually smaller, and in an alloy it also counts how the atoms share the space.", "Our own script averages the atoms' charges, and gives any maximum of the density on a bond between two like atoms of a non-metal or metalloid to those atoms.", "Electrons between the atoms, as in an electride, count as an atom's unless the density has a maximum there."], "structure": {"cell": {"a": 2.91, "c": 15.835}, "sites": [["Rh", "1a", 0, 0, 0], ["Rh", "1d", 0.5, 0.5, 0.5], ["Rh", "2g", 0, 0, 0.1942], ["Rh", "2g", 0, 0, 0.3917], ["Zn", "2h", 0.5, 0.5, 0.0971], ["Zn", "2h", 0.5, 0.5, 0.2913]], "relaxed_in": "r²SCAN", "starting_structure": "a calculated one from the Alexandria database"}, "values": {"mean_charges_e": {"Rh": -0.31, "Zn": 0.46}, "charges_of_unlike_sites_e": {"Rh1": -0.46, "Rh2": 0.03, "Rh3": -0.47, "Rh4": -0.23}, "mean_basin_volumes_Å3": {"Rh": 15.5, "Zn": 10.3}}, "ground_state": {"method": "r²SCAN", "program": "our DFT code", "energy_above_hull_meV_per_atom": 51, "magnetic_order": "none"}, "run_times": {"this_property": ["Our DFT code, r²SCAN single point with Bader charges (10 atoms, 676 k-points): 36 s on 4 vCPUs (Intel Xeon)."]}}